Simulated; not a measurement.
{"formula": "(C6H10N2)Cl2", "space_group": "P-1", "property": "orbital make-up of the electronic states", "method": {"name": "r²SCAN+rVV10, with Löwdin's projections of the states", "program": "our DFT code", "known_error": "In our tests on 61 crystals, our DFT code and VASP agreed within 0.05 eV on a centre and 1 point on a share nine times in ten, but another choice of orbitals often changes a share by 10 to 60% of itself, and typically moves a centre by 0.1 eV, or by 0.3 for an early metal's d and 0.7 for a metal's p."}, "notes": ["Our DFT code projects the states on free atoms' orbitals, made orthogonal by Löwdin's method, and our own script averages over energy, so counts and shares are approximate.", "A shell's centre is the mean energy of the middle 80% of its filled states, over all its element's atoms, and its marks are the means around their 10% and 90% points. Its count includes its share of the bonds, so a formally empty shell has one too.", "What a shell has below the lowest energy that is counted, as in the 2s bands of N, O and F, is left out, so its count can be short.", "Energies are from the valence-band top, and states are counted down to −12 eV. A shell may have gaps between its marks, so its centre is a mean and needn't be a level. Weight in a distant band can pull a mark far out, and the centre too.", "The shares of the highest filled and the lowest empty state are means over any states that are degenerate with them. Those within 0.3 eV can differ, since a flatter band nearby can outweigh that state.", "The rest of the states lies in shells that aren't named, such as most elements' outer s, or in no orbital, as between the atoms.", "The remaining notes are on the crystal's structure and ground state.", "In a crystal of molecules, the gap in r²SCAN+rVV10 was typically 35 to 45% narrower than by G₀W₀ in our tests."], "structure": {"cell": {"a": 4.241, "b": 5.781, "c": 8.569, "alpha": 71.05, "beta": 75.87, "gamma": 78.87}, "sites": [["C", "2i", 0.0676, 0.4336, 0.1579], ["C", "2i", 0.0697, 0.7283, 0.8873], ["C", "2i", 0.1392, 0.6608, 0.0475], ["H", "2i", 0.0696, 0.6687, 0.5804], ["H", "2i", 0.1238, 0.905, 0.7985], ["H", "2i", 0.2503, 0.7825, 0.0857], ["H", "2i", 0.2606, 0.487, 0.3425], ["H", "2i", 0.2851, 0.1868, 0.3485], ["N", "2i", 0.1422, 0.3583, 0.3255], ["Cl", "2i", 0.4401, 0.8011, 0.3707]], "relaxed_in": "r²SCAN+rVV10", "starting_structure": "a measured one from the Crystallography Open Database"}, "values": {"filled_shells": {"C 2p": {"electrons_per_atom": 2.8, "centre_eV": -4.55, "lower_mark_eV": -9.3, "upper_mark_eV": -0.8}, "H 1s": {"electrons_per_atom": 0.6, "centre_eV": -6.46, "lower_mark_eV": -9.1, "upper_mark_eV": -3.0}, "N 2p": {"electrons_per_atom": 3.9, "centre_eV": -7.6, "lower_mark_eV": -9.2, "upper_mark_eV": -4.3}, "Cl 3p": {"electrons_per_atom": 5.7, "centre_eV": -0.86, "lower_mark_eV": -1.6, "upper_mark_eV": -0.3}}, "shares_within_0.3_eV_of_the_valence_band_top_percent": {"Cl 3p": 58, "C 2p": 37, "N 2p": 4, "H 1s": 1, "the rest": 1}, "shares_within_0.3_eV_of_the_conduction_band_bottom_percent": {"C 2p": 89, "H 1s": 3, "Cl 3p": 1, "the rest": 7}, "shares_of_the_highest_filled_state_percent": {"C 2p": 56, "Cl 3p": 38, "N 2p": 5, "H 1s": 1, "the rest": 1}, "shares_of_the_lowest_empty_state_percent": {"C 2p": 89, "H 1s": 5, "Cl 3p": 1, "the rest": 6}}, "ground_state": {"method": "r²SCAN+rVV10", "program": "our DFT code", "energy_above_hull_meV_per_atom": 147, "magnetic_order": "none"}, "run_times": {"this_property": ["Our DFT code, r²SCAN+rVV10 single point with density of states (20 atoms, 120 k-points, 980-point k-mesh for the density of states): 33 s on 16 vCPUs (Intel Xeon)."]}}